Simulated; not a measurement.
{"material": "amorphous SiO₂/largely crystalline HfO₂ with an oxide layer of 75% V and 25% Ca", "family": "dipole layers between amorphous silica and largely crystalline hafnia", "design": {"dopant": "Ca", "codopant": "V", "share": 75}, "added_cations_1e14_per_cm2": {"Ca": 1.81, "V": 5.44}, "method": "Learned potentials made this structure. NEP89 quenched the two films, and PET-MAD relaxed them, and then, with every mass set to 25 u, melted the middle of the stack at 5000 K, held it at 3200 K for 4.5 ps, cooled it to 1400 K in 9 ps and then to 100 K, and relaxed it. r²SCAN at 500 eV (PAW, Γ point, dipole correction) then relaxed it for up to 12 steps, towards 0.12 eV/Å. Atoms tagged 0 stayed where the potentials put them, and those tagged 2 moved as one body. The undoped stacks' and crystalline oxides' values were calculated beforehand in the DFT code, with the same PAW files. A threshold shift is the vacuum step of a blank, which is the same stack with a layer of HfO₂, less this stack's.", "check_against_measurements": "This method missed its check: for six elements, differences between mean shifts were 0.32 V off, where 0.25 was allowed and predicting no change gives 0.44. That supports a large change's direction, and not its size. The other quantities are unchecked. No measured shift was compared for Ca. No measured shift was compared for V.", "limits": "There is no silicon channel, gate metal or fixed charge, and the layer was put at the interface by hand. The potentials have no explicit long-range electrostatics. PET-MAD's energies favour large dipoles more than r²SCAN's do, so it probably exaggerates differences between layers. The slab's free faces can set its gap. The melt's height is fixed by an assumed volume for each oxide, which the added thickness mostly repeats.", "note": "This is one small glass. Its step scatters from glass to glass by 0.6 to 1.2 V, depending on the layer, so only the mean of many is a prediction. A state's shares are as the DFT code divides it among the atoms, and another division would give other shares.", "zero_of_the_shifts": "The blank only adds HfO₂ to HfO₂, which should shift nothing, yet its vacuum step lies 0.26 ± 0.05 V from that of the stack with no layer, for an unknown cause. So the zero of these shifts is unsure by about that much, and those from the blank were mostly more negative than the measured ones.", "threshold_shift_of_all_cells_V": {"mean": -0.392, "standard_error": 0.072, "cells": 125, "mean_from_the_stack_with_no_layer": -0.116}, "r2SCAN": {"vacuum_step_hafnia_less_silica_eV": -2.086, "slab_gap_eV": 1.547, "highest_filled_state_shares": {"O": 0.95, "Si": 0.03, "Hf": 0.0, "Ca": 0.0, "V": 0.01}, "lowest_empty_state_shares": {"O": 0.24, "Si": 0.0, "Hf": 0.03, "Ca": 0.0, "V": 0.73}, "threshold_shift_V": 0.478, "largest_force_left_eV_per_angstrom": 0.096, "dopants": {"Ca": {"effective_coordination_number": 7.13, "oxygen_bond_angstrom": 2.461, "share_of_its_oxygens_on_Si": 0.27, "share_of_its_oxygens_on_Hf": 0.53}, "V": {"effective_coordination_number": 3.8, "oxygen_bond_angstrom": 1.719, "share_of_its_oxygens_on_Si": 0.32, "share_of_its_oxygens_on_Hf": 0.44}}, "Si_O_Si_bridges": 43, "oxygens_on_one_Si": 10, "O_O_bonds": 0}, "structure_from_the_learned_potentials": {"cell_angstrom": [10.5, 10.5, 30.0], "elements": "O O O Si O Si O Si O O O Si Si O Si O Si O O Si O O O Si Si O O O Si Si O Si O Si O Si O Si O Si O O Si O Si O O O O Si O O O O O O O O O O Si O Si O Si O O O O O Si O Hf Hf O Hf O O O O O O Hf O Hf Hf O Hf O Hf O O O O O Hf Hf Hf O O Hf O Hf O O O O Hf Hf O O O Hf O O O Hf O O Hf O O O Hf O O O O O O Hf O Hf O O O Hf O O Hf O O Hf O Ca V O O O O O O V O O Ca V V O V O O O O O V O O O", "tags": "1110100110100011111010010000001110010101011001001011010100111100100011102221121221221211112211121112121211212121221211222122212121112122121212211111111111111111111111111", "positions_angstrom": [[2.783, 5.645, 10.129], [6.663, 4.931, 12.335], [4.524, 0.46, 10.092], [3.048, 6.274, 8.699], [5.825, 6.084, 10.183], [3.704, 4.766, 6.234], [3.866, 1.414, 7.744], [3.685, 10.097, 11.231], [10.014, 8.367, 12.555], [5.513, 8.206, 5.619], [6.858, 5.624, 14.714], [8.765, 9.824, 6.552], [5.03, 0.634, 8.561], [2.208, 0.648, 5.795], [10.408, 7.888, 14.058], [4.983, 9.259, 11.85], [5.653, 7.319, 9.201], [7.866, 9.58, 11.595], [8.58, 1.555, 10.046], [8.962, 6.721, 6.743], [4.663, 6.198, 13.754], [8.94, 5.704, 8.022], [10.147, 10.12, 5.707], [3.198, 9.902, 14.251], [7.987, 1.631, 8.538], [7.657, 6.452, 5.772], [0.04, 3.918, 9.18], [5.44, 9.821, 7.669], [5.764, 9.775, 6.062], [8.961, 4.293, 8.819], [1.066, 6.774, 13.93], [6.491, 8.732, 11.545], [0.887, 1.335, 9.479], [3.611, 1.467, 6.144], [2.461, 5.691, 5.631], [6.186, 6.158, 13.29], [8.666, 0.412, 7.741], [9.223, 1.827, 11.497], [1.766, 6.825, 7.877], [1.049, 10.202, 9.424], [6.324, 6.992, 7.816], [7.748, 4.322, 10.002], [3.288, 4.415, 11.071], [6.371, 1.542, 8.611], [6.106, 6.777, 6.211], [9.861, 0.505, 12.17], [8.414, 3.063, 7.889], [5.112, 5.533, 5.808], [2.365, 9.741, 10.293], [1.471, 6.856, 6.268], [6.436, 8.492, 9.938], [10.25, 9.468, 10.129], [4.819, 0.511, 5.467], [2.913, 4.919, 12.562], [8.879, 8.308, 7.148], [4.864, 3.895, 10.803], [3.632, 4.993, 7.854], [3.628, 3.132, 5.821], [9.018, 7.303, 14.767], [10.437, 2.874, 11.458], [9.499, 9.538, 11.587], [6.734, 7.527, 12.619], [1.202, 9.896, 6.214], [1.726, 8.403, 5.734], [6.322, 4.688, 10.774], [1.096, 9.805, 7.818], [4.09, 7.516, 8.897], [7.354, 10.024, 5.735], [8.044, 2.418, 12.435], [2.373, 3.176, 10.528], [0.862, 2.837, 10.122], [10.402, 6.494, 6.001], [4.146, 9.431, 24.099], [9.403, 9.426, 24.111], [5.293, 0.678, 24.533], [3.04, 9.484, 20.284], [1.965, 0.664, 20.797], [0.367, 2.426, 22.714], [9.688, 0.687, 16.903], [5.619, 5.93, 22.714], [5.289, 4.18, 24.528], [4.307, 4.301, 20.329], [4.142, 5.927, 24.098], [8.149, 2.426, 22.528], [8.404, 9.488, 20.446], [1.484, 0.678, 22.996], [7.08, 4.099, 20.786], [0.446, 4.154, 19.261], [3.142, 8.301, 14.29], [8.362, 5.921, 20.404], [0.37, 9.428, 22.716], [8.144, 5.929, 22.527], [9.481, 0.643, 20.396], [10.187, 8.499, 17.533], [7.422, 9.309, 18.724], [1.479, 7.676, 22.992], [8.541, 2.378, 20.471], [5.949, 3.939, 18.96], [4.643, 2.174, 19.001], [2.853, 0.682, 24.472], [0.782, 10.034, 16.704], [0.046, 7.672, 24.526], [3.238, 5.96, 20.508], [5.289, 7.678, 24.53], [5.975, 2.37, 14.394], [6.833, 5.882, 19.03], [8.107, 0.678, 24.49], [6.069, 7.797, 18.802], [4.144, 2.427, 24.101], [4.4, 0.743, 20.934], [2.892, 5.924, 22.509], [7.776, 0.292, 14.282], [1.48, 4.176, 22.994], [2.898, 9.439, 22.511], [2.967, 5.796, 15.846], [5.624, 9.431, 22.719], [3.003, 2.473, 20.317], [2.088, 6.065, 18.688], [2.849, 4.179, 24.467], [9.401, 2.423, 24.111], [0.364, 5.925, 22.711], [1.776, 4.265, 20.872], [8.104, 7.678, 24.484], [6.734, 4.178, 23.01], [0.046, 4.175, 24.529], [6.906, 0.537, 20.91], [2.896, 2.426, 22.51], [4.85, 9.818, 19.0], [2.85, 7.68, 24.462], [4.369, 7.536, 20.115], [0.548, 7.643, 19.058], [8.919, 5.204, 16.575], [9.398, 5.924, 24.11], [9.605, 7.866, 20.443], [8.103, 4.177, 24.484], [8.153, 9.436, 22.528], [8.208, 2.251, 17.172], [0.05, 0.675, 24.531], [1.842, 7.74, 20.819], [6.738, 0.679, 23.013], [1.89, 9.29, 18.608], [5.623, 2.428, 22.72], [6.734, 7.679, 23.011], [9.619, 4.128, 20.806], [8.235, 9.429, 16.331], [5.538, 0.763, 19.669], [9.938, 5.898, 18.983], [7.074, 2.055, 19.062], [6.697, 3.634, 17.104], [0.108, 9.157, 15.036], [3.054, 0.033, 12.704], [1.817, 2.777, 18.797], [2.815, 6.727, 13.304], [4.744, 10.32, 14.769], [4.47, 4.884, 17.75], [4.993, 4.31, 15.465], [3.44, 6.17, 17.347], [7.671, 1.895, 14.042], [7.196, 7.415, 16.903], [8.051, 6.323, 15.847], [9.436, 2.967, 18.599], [4.214, 2.098, 16.249], [4.463, 7.522, 17.416], [2.786, 7.486, 11.935], [6.694, 0.8, 16.699], [5.368, 1.183, 15.61], [8.607, 2.672, 15.21], [7.053, 7.692, 20.819], [2.264, 0.04, 15.42]]}, "structure_after_r2SCAN": {"cell_angstrom": [10.5, 10.5, 30.0], "elements": "O O O Si O Si O Si O O O Si Si O Si O Si O O Si O O O Si Si O O O Si Si O Si O Si O Si O Si O Si O O Si O Si O O O O Si O O O O O O O O O O Si O Si O Si O O O O O Si O Hf Hf O Hf O O O O O O Hf O Hf Hf O Hf O Hf O O O O O Hf Hf Hf O O Hf O Hf O O O O Hf Hf O O O Hf O O O Hf O O Hf O O O Hf O O O O O O Hf O Hf O O O Hf O O Hf O O Hf O Ca V O O O O O O V O O Ca V V O V O O O O O V O O O", "tags": "1110100110100011111010010000001110010101011001001011010100111100100011102221121221221211112211121112121211212121221211222122212121112122121212211111111111111111111111111", "positions_angstrom": [[2.787, 5.656, 10.137], [6.711, 4.943, 12.321], [4.546, 0.477, 10.092], [3.048, 6.274, 8.699], [5.835, 6.114, 10.205], [3.704, 4.766, 6.234], [3.866, 1.414, 7.744], [3.718, 10.093, 11.205], [10.08, 8.407, 12.501], [5.513, 8.206, 5.619], [6.946, 5.697, 14.678], [8.765, 9.824, 6.552], [5.03, 0.634, 8.561], [2.208, 0.648, 5.795], [10.503, 7.959, 13.998], [5.019, 9.247, 11.813], [5.657, 7.328, 9.194], [7.9, 9.615, 11.556], [8.616, 1.551, 10.024], [8.962, 6.721, 6.743], [4.752, 6.249, 13.702], [8.94, 5.704, 8.022], [10.147, 10.12, 5.707], [3.308, 9.938, 14.206], [7.987, 1.631, 8.538], [7.657, 6.452, 5.772], [0.04, 3.918, 9.18], [5.44, 9.821, 7.669], [5.764, 9.775, 6.062], [8.961, 4.293, 8.819], [1.144, 6.828, 13.892], [6.535, 8.751, 11.498], [0.933, 1.354, 9.476], [3.611, 1.467, 6.144], [2.461, 5.691, 5.631], [6.271, 6.2, 13.244], [8.666, 0.412, 7.741], [9.258, 1.844, 11.462], [1.766, 6.825, 7.877], [1.08, 10.222, 9.408], [6.324, 6.992, 7.816], [7.751, 4.328, 9.994], [3.311, 4.437, 11.078], [6.371, 1.542, 8.611], [6.106, 6.777, 6.211], [9.886, 0.533, 12.156], [8.414, 3.063, 7.889], [5.112, 5.533, 5.808], [2.393, 9.745, 10.276], [1.471, 6.856, 6.268], [6.462, 8.51, 9.897], [10.275, 9.503, 10.1], [4.819, 0.511, 5.467], [2.972, 4.944, 12.582], [8.879, 8.308, 7.148], [4.883, 3.915, 10.804], [3.632, 4.993, 7.854], [3.628, 3.132, 5.821], [9.112, 7.375, 14.702], [10.465, 2.891, 11.451], [9.529, 9.574, 11.548], [6.824, 7.554, 12.564], [1.202, 9.896, 6.214], [1.726, 8.403, 5.734], [6.338, 4.705, 10.764], [1.096, 9.805, 7.818], [4.09, 7.516, 8.897], [7.354, 10.024, 5.735], [8.038, 2.45, 12.336], [2.392, 3.199, 10.549], [0.889, 2.856, 10.115], [10.402, 6.494, 6.001], [4.389, 9.588, 23.941], [9.646, 9.583, 23.953], [5.536, 0.835, 24.375], [3.235, 9.633, 20.118], [2.19, 0.822, 20.643], [0.61, 2.583, 22.557], [9.799, 0.825, 16.774], [5.862, 6.087, 22.556], [5.532, 4.338, 24.37], [4.514, 4.454, 20.185], [4.385, 6.084, 23.941], [8.392, 2.583, 22.37], [8.609, 9.635, 20.278], [1.727, 0.835, 22.839], [7.307, 4.252, 20.64], [0.629, 4.302, 19.095], [3.235, 8.34, 14.276], [8.562, 6.065, 20.252], [0.613, 9.585, 22.558], [8.387, 6.086, 22.37], [9.688, 0.784, 20.234], [10.305, 8.656, 17.465], [7.57, 9.48, 18.585], [1.722, 7.834, 22.835], [8.757, 2.521, 20.312], [6.138, 4.098, 18.822], [4.845, 2.31, 18.862], [3.096, 0.84, 24.314], [0.902, 10.169, 16.613], [0.289, 7.829, 24.368], [3.432, 6.106, 20.347], [5.532, 7.835, 24.372], [6.016, 2.426, 14.314], [7.013, 6.026, 18.909], [8.35, 0.835, 24.332], [6.248, 7.944, 18.654], [4.386, 2.584, 23.943], [4.637, 0.881, 20.8], [3.135, 6.081, 22.352], [7.828, 0.366, 14.212], [1.723, 4.333, 22.836], [3.141, 9.596, 22.354], [3.074, 5.885, 15.716], [5.867, 9.588, 22.562], [3.204, 2.636, 20.153], [2.272, 6.213, 18.538], [3.092, 4.336, 24.31], [9.644, 2.58, 23.953], [0.607, 6.082, 22.553], [1.985, 4.417, 20.713], [8.347, 7.836, 24.327], [6.977, 4.336, 22.852], [0.289, 4.332, 24.371], [7.121, 0.688, 20.756], [3.139, 2.583, 22.352], [5.01, 9.968, 18.845], [3.093, 7.837, 24.304], [4.568, 7.673, 19.961], [0.732, 7.786, 18.932], [9.069, 5.276, 16.485], [9.641, 6.081, 23.952], [9.813, 8.021, 20.32], [8.346, 4.334, 24.326], [8.396, 9.593, 22.371], [8.356, 2.387, 17.025], [0.293, 0.832, 24.374], [2.057, 7.891, 20.671], [6.981, 0.836, 22.856], [2.059, 9.441, 18.469], [5.866, 2.585, 22.563], [6.976, 7.836, 22.853], [9.846, 4.265, 20.658], [8.374, 9.531, 16.2], [5.744, 0.904, 19.517], [10.12, 6.048, 18.843], [7.259, 2.214, 18.933], [6.827, 3.774, 16.967], [0.216, 9.236, 14.963], [3.12, 0.063, 12.671], [2.022, 2.937, 18.642], [2.897, 6.759, 13.286], [4.856, 10.361, 14.714], [4.628, 5.021, 17.613], [5.028, 4.346, 15.334], [3.604, 6.307, 17.192], [7.713, 1.969, 13.956], [7.348, 7.523, 16.816], [8.167, 6.384, 15.774], [9.615, 3.116, 18.439], [4.31, 2.144, 16.205], [4.619, 7.66, 17.262], [2.87, 7.506, 11.912], [6.823, 0.933, 16.63], [5.465, 1.238, 15.554], [8.691, 2.786, 15.06], [7.263, 7.849, 20.666], [2.383, 0.131, 15.344]]}, "run_times": ["melt and quench of 2 cells with the learned potential PET-MAD, 64 runs (169 atoms): 3,159 to 12,857 s each on 4 vCPUs (AMD EPYC, Intel Xeon).", "r²SCAN relaxation, 128 runs (169 atoms): 112 to 1,063 s each on 16 vCPUs (AMD EPYC, Intel Xeon).", "HSE06 single point, 4 runs (169 atoms): 953 to 1,256 s each on 16 vCPUs (AMD EPYC, Intel Xeon)."]}